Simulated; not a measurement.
{"formula": "Nb3Mo2Rh", "space_group": "P4/mmm", "property": "relaxed structure and formation energy", "method": {"name": "r²SCAN", "program": "dft", "known_error": "On alloys and other crystals with few anions or none in our tests, it missed measured formation enthalpies by 0.05 eV per atom and volumes by 1.5% on average. Its competing phases and elements may have used any of our builds. Put on one zero, their energies agreed within 0.13 meV per atom in nine of ten, but about one magnetic run in fifty ended in another state."}, "notes": ["A learned potential took the relaxation's first steps, and DFT finished it. No distortion of lower symmetry was looked for, except any that an order of spins or orbitals brings, so the crystal may be unstable against one.", "The hull is built from a list of measured and predicted phases of these elements, in the same method. Most of those were relaxed by a learned potential and then loosely by DFT, which in a few left the potential's cell as it was.", "In our tests the cohesive energies of 22 transition metals missed by 0.4 eV per atom on average, and a compound carries its elements' errors in proportion.", "The states at the Fermi level are averaged over about 0.1 eV.", "A label such as Nb1 counts that element's sites, in the structure's order.", "The formation energy is relative to bcc Nb, bcc Mo and fcc Rh."], "structure": {"cell": {"a": 3.221, "c": 9.529}, "sites": [["Nb", "1a", 0, 0, 0], ["Nb", "2g", 0, 0, 0.3303], ["Mo", "2h", 0.5, 0.5, 0.1713], ["Rh", "1d", 0.5, 0.5, 0.5]], "relaxed_in": "r²SCAN", "before_relaxation": {"source": "a calculated one from the Alexandria database", "space_group": "P4/mmm", "cell": {"a": 3.242, "c": 9.583}, "sites": [["Nb", "1a", 0, 0, 0], ["Nb", "2g", 0, 0, 0.3299], ["Mo", "2h", 0.5, 0.5, 0.171], ["Rh", "1d", 0.5, 0.5, 0.5]]}}, "values": {"formation_energy_eV_per_atom": -0.229, "energy_above_hull_meV_per_atom": 23, "cohesive_energy_eV_per_atom": 6.23, "band_gap_eV": 0.0, "states_at_fermi_level_per_eV_per_atom": 0.56, "unenhanced_sommerfeld_coefficient_mJ_per_K2_per_mol_of_atoms": 1.33, "density_g_per_cm3": 9.63, "volume_Å3_per_atom": 16.48, "magnetic_order": "none", "dimensions_of_bonding": 3, "is_polar": false, "nearest_neighbours_Å": {"Nb–Mo": 2.74, "Nb–Rh": 2.79}, "neighbours": {"Nb1": "8 Mo at 2.80 Å and 6 Nb (2 at 3.15 and 4 at 3.22 Å)", "Nb2": "4 Mo at 2.74 Å, 4 Rh at 2.79 Å and 6 Nb (1 at 3.15, 4 at 3.22 and 1 at 3.23 Å)", "Mo": "8 Nb (4 at 2.74 and 4 at 2.80 Å), 1 Rh at 3.13 Å and 5 Mo (4 at 3.22 and 1 at 3.26 Å)", "Rh": "8 Nb at 2.79 Å, 2 Mo at 3.13 Å and 4 Rh at 3.22 Å"}, "lowest_mixture_of_other_formulas": [{"formula": "Nb6Mo5Rh", "space_group": "Immm", "share_of_atoms": 0.8, "formation_energy_eV_per_atom": -0.202, "structure_is_from": "Alexandria"}, {"formula": "Nb2Rh", "space_group": "P4_2/mnm", "share_of_atoms": 0.12, "formation_energy_eV_per_atom": -0.365, "structure_is_from": "Alexandria"}, {"formula": "NbRh3", "space_group": "P6_3/mmc", "share_of_atoms": 0.08, "formation_energy_eV_per_atom": -0.582, "structure_is_from": "the Materials Project"}], "energy_above_that_mixture_meV_per_atom": 23}, "notes_on_the_results": {"notes": ["Another structure of this formula, one built by analogy with a form of Nb₃Mo₂Ru, in space group Cmmm, lies 12 meV per atom below the crystal. That structure has a formation energy of −0.240 eV per atom and 16.4 Å³ per atom, and is listed with 12 atoms in its primitive cell. On its own mesh of k-points, that structure's gap is zero in r²SCAN.", "No lower state came from starting with parallel or opposed spins."]}, "run_times": {"relaxation_and_ground_state": ["The learned potential PET-MAD, first guess at the structure, which DFT may not use (6 atoms): 19 s on 4 vCPUs (Intel Xeon).", "r²SCAN single point, 12 runs: from 5 s (6 atoms, 400 k-points, light settings) to 23 s (12 atoms, 200 k-points, spin-polarised, light settings) on 4 vCPUs (AMD EPYC), summing to 2.3 min.", "r²SCAN relaxation (6 atoms, 384 k-points, 5 steps): 14 s on 4 vCPUs (AMD EPYC).", "r²SCAN relaxation (6 atoms, 864 k-points, 4 steps): 9 s on 16 vCPUs (AMD EPYC).", "r²SCAN single point with band energies (6 atoms, 432 k-points, bands at 211 k-points): 13 s on 4 vCPUs (AMD EPYC).", "Together these used 15 vCPU-minutes."]}}